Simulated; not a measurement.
{"formula": "CaB2C2", "space_group": "I4/mcm", "property": "surface energy and band edges", "of": {"face": "(1 0 3)", "termination": "BC, with Ca at 0.23 Å beneath it as cut"}, "method": {"name": "r²SCAN on a slab, with HSE06 for the band edges that are marked so", "program": "dft", "known_error": "In our tests on ten faces, ionisation energies were on average 0.4 eV off in HSE06 and 0.8 in r²SCAN, and up to 1.1 and 1.7 too low (MgO), and seven faces' affinities 0.3 and 0.4 eV off on average, and up to 0.9 and 1.2; the surface energy is untested."}, "notes": ["Those differ slightly, which adds to the error of any difference between the runs, and can by itself fail a check.", "The band edges are the crystal's own, and leave out the face's states in the gap.", "The cut breaks 25.4 Ca–C (2.73 Å) and 4.2 B–C (1.60 Å) bonds per nm², for the two new faces together.", "The slab is bare and stoichiometric. A learned potential (PET-OMat) chose its cut and starting positions, from which r²SCAN relaxed it, with its middle held. A reconstruction may have been missed."], "values": {"surface_energy_J_per_m2": 1.51, "ionisation_energy_eV": 3.79, "electron_affinity_eV": 3.12, "ionisation_energy_hse06_eV": 4.01, "electron_affinity_hse06_eV": 3.02, "gap_at_face_eV": 0.51, "filled_surface_states_above_valence_top_eV": 0.16, "tensile_surface_stress_averaged_over_directions_N_per_m": 1.0, "outer_atoms_move_out_from_slab_middle_A": {"C": -0.2, "B": -0.13}}, "structure": {"cell": {"a": 5.346, "c": 7.391}, "sites": [["Ca", "4a", 0, 0, 0.25], ["B", "8h", 0.1385, 0.6385, 0], ["C", "8h", 0.3404, 0.8404, 0]], "relaxed_in": "r²SCAN", "starting_structure": "a calculated one from the Materials Project", "slab": {"atoms": 80, "thickness_A": 17.9, "surface_cell": {"a": 5.35, "b": 9.22, "gamma": 73.2}}}, "ground_state": {"method": "r²SCAN", "program": "dft", "energy_above_hull_meV_per_atom": 0, "magnetic_order": "none"}, "notes_on_the_results": {"notes": ["The remaining notes are on the crystal's structure and ground state.", "At its size, the gap in r²SCAN is typically 20 to 40% too narrow, by our tests, and can be under half the real one."]}, "run_times": {"this_property": ["The learned potential PET-OMat, first guess at the structure, which DFT may not use (10 atoms): 11 s on 4 vCPUs (Intel Xeon).", "The learned potential PET-OMat, screening and relaxations of candidate slabs, 3 runs (at most 128 atoms): from 55 s (1 face) to 5.5 min (12 faces) on 16 vCPUs (AMD EPYC), summing to 8.2 min.", "r²SCAN relaxation in a fixed cell, 7 runs (cell with vacuum): from 13 s (30 atoms, 25 k-points, 5 steps) to 30 s (80 atoms, 15 k-points, 4 steps) on 16 vCPUs (AMD EPYC), summing to 2.5 min.", "r²SCAN single point, 2 runs (121 k-points, cell with vacuum): 17 s (30 atoms) and 48 s (50 atoms) on 16 vCPUs (AMD EPYC).", "r²SCAN single point, 7 runs: from 10 s (30 atoms, 16 k-points, cell with vacuum) to 38 s (80 atoms, 24 k-points, cell with vacuum) on 16 vCPUs (AMD EPYC), summing to 2.3 min.", "r²SCAN single point, 2 runs (10 atoms): 10 s (288 k-points) and 18 s (384 k-points) on 4 vCPUs (AMD EPYC).", "r²SCAN single point with band energies (50 atoms, 121 k-points, bands at 20 k-points, cell with vacuum): 60 s on 16 vCPUs (AMD EPYC).", "r²SCAN single point with band energies, 2 runs (cell with vacuum): 38 s (50 atoms, 36 k-points, bands at 38 k-points) and 1.7 min (80 atoms, 24 k-points, bands at 22 k-points) on 16 vCPUs (AMD EPYC).", "r²SCAN single point with band energies, 2 runs (10 atoms, bands at 1 k-point): 6 s (5×5×5 k-mesh) and 7 s (6×6×6 k-mesh) on 4 vCPUs (AMD EPYC).", "HSE06 single point with band energies (10 atoms, 5×5×5 k-mesh, bands at 6 k-points): 15 s on 16 vCPUs (AMD EPYC).", "HSE06 single point, 2 runs (cell with vacuum): 3.8 min (30 atoms, 16 k-points) and 6.2 min (50 atoms, 6 k-points) on 16 vCPUs (AMD EPYC).", "Together these used 7.5 vCPU-hours.", "These runs were for 3 cuts of its faces together."]}}